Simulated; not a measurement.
{"formula": "CaFeIrSi2", "space_group": "I-4m2", "property": "Mössbauer parameters", "of": {"nucleus": "193Ir"}, "method": {"name": "r²SCAN", "program": "dft", "known_error": "These runs use the DFT code's usual PAW data, as the ground state did."}, "notes": ["The hyperfine field rests on the calculated magnetic order, leaves out its orbital and dipolar parts, which can be as large, and isn't given as a value. It has hardly been tested at this nucleus, and may be several times off.", "Spin–orbit coupling is left out, which can move the gradients at and beside Ir. In our tests it moved some heavy elements' by next to nothing, and Bi's in Bi₂Se₃ by over half.", "The gradients are those of the magnetic state, whose order, uneven filling of the orbitals or slight distortion can give a site a gradient or an asymmetry that the structure's symmetry forbids.", "Where the asymmetry is near 1, the signs and Vzz's axis say little.", "The remaining notes are on the crystal's structure and ground state.", "r²SCAN puts the magnetic metals Cr, Fe and Co too low in energy beside many of their compounds, so one that has been made can seem unstable, most of all where that element is among its competing phases.", "r²SCAN can give a metal moments that are too large, or that the real one lacks, and can choose the wrong order."], "caution": "The crystal's structure or ground state is in some doubt; see the notes after the results.", "structure": {"cell": {"a": 4.008, "c": 10.112}, "sites": [["Ca", "2a", 0, 0, 0], ["Fe", "2c", 0, 0.5, 0.25], ["Ir", "2d", 0, 0.5, 0.75], ["Si", "4e", 0, 0, 0.375]], "relaxed_in": "r²SCAN", "starting_structure": "a calculated one, made by putting other elements into a structure from the Materials Project or the Crystallography Open Database and relaxing it with the learned potential PET-OMat"}, "values": {"sites": {"Ir": {"isomer_shift_mm_per_s": 0.4, "quadrupole_splitting_mm_per_s": 0.81, "Vzz_1e21_V_per_m2": 4.73, "asymmetry": 0.85, "Vzz_axis": "at 48° to its shortest bond (to Si)", "contact_hyperfine_field_T": null}}}, "ground_state": {"method": "r²SCAN", "program": "dft", "energy_above_hull_meV_per_atom": 23, "magnetic_order": "antiferromagnetic"}, "notes_on_the_results": {"notes": ["The parameters are for atoms at rest. Velocities are for the γ ray of 73 keV. The splitting has the sign of eQVzz, for the ground level's tabulated quadrupole moment Q of +751 mb (Stone, IAEA, INDC(NDS)-0833, 2021).", "At Ir the calculation gives a contact hyperfine field of size 11.1 T.", "By Löwdin's projections in the DFT code, Ir's d orbitals hold 8.15 electrons, and dxy + dx²−y² − (dxz + dyz)/2 − dz² is −0.06, with z along the axis of Vzz. These counts move charge from anions to cations, so they compare only between sites with like neighbours, and to about 0.03 electron. A positive imbalance makes Vzz more positive, but uneven p orbitals, which aren't counted, often outweigh it.", "The isomer shift is against Ir metal, from the density at the nucleus by a straight line that is fitted to the measured shifts of 7 sites. So few sites make the known error itself unsure, and five of them are complex ions, which we calculated in salts of our own choice.", "The remaining notes are on the crystal's structure and ground state.", "In its magnetic order, a distortion strains the crystal by up to 0.6% and shifts atoms by up to 0.02 Å, which is averaged out in the structure that is given."]}, "run_times": {"this_property": ["r²SCAN single point with electric field gradients (10 atoms, 2,800 k-points, spin-polarised): 3.3 min on 16 vCPUs (Intel Xeon).", "r²SCAN single point with electric field gradients on a coarser k-mesh as a check (10 atoms, 1,152 k-points, spin-polarised): 3.2 min on 16 vCPUs (Intel Xeon).", "r²SCAN single point (10 atoms, 576 k-points, spin-polarised): 81 s on 16 vCPUs (AMD EPYC).", "Together these used 2.1 vCPU-hours."]}}